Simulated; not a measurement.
{"formula": "Pt5SnP", "space_group": "P4/mmm", "property": "Mössbauer parameters", "of": {"nucleus": "119Sn"}, "method": {"name": "r²SCAN", "program": "dft", "known_error": "In our tests its isomer shifts missed 27 measured ones by 0.12 mm/s on average, and its splittings were typically a quarter off, and too large for tin(II)."}, "notes": ["The parameters are for atoms at rest. The splitting has the sign of eQVzz, for the excited nucleus's tabulated quadrupole moment Q of −132 mb (Stone, IAEA, INDC(NDS)-0833, 2021).", "The isomer shift is against CaSnO₃ or SnO₂, from the density at the nucleus by a straight line that is fitted to measured shifts. How well it ranks similar crystals hasn't been tested.", "Spin–orbit coupling is left out, which can move the gradients at and beside Pt and Sn. In our tests it moved some heavy elements' by next to nothing, and Bi's in Bi₂Se₃ by over half."], "structure": {"cell": {"a": 3.955, "c": 7.109}, "sites": [["Pt", "1a", 0, 0, 0], ["Pt", "4i", 0, 0.5, 0.2997], ["Sn", "1c", 0.5, 0.5, 0], ["P", "1b", 0, 0, 0.5]], "relaxed_in": "r²SCAN", "starting_structure": "a calculated one from the Materials Project"}, "values": {"sites": {"Sn": {"isomer_shift_mm_per_s": 1.33, "quadrupole_splitting_mm_per_s": -0.43, "Vzz_1e21_V_per_m2": 5.19, "asymmetry": 0, "Vzz_axis": "along c"}}}, "ground_state": {"method": "r²SCAN", "program": "dft", "energy_above_hull_meV_per_atom": 19, "magnetic_order": "none"}, "notes_on_the_results": {"notes": ["By Löwdin's projections, Sn's valence shell holds 1.42 s and 2.71 p electrons, of which the p orbital along the axis of Vzz holds 0.91 electrons, and the two across it 0.90 each on average. These counts move charge from anions to cations, so they compare only between sites with like neighbours, and to about 0.03 electron. So small an imbalance says little about the gradient. In a few test crystals an s electron was worth about +3.6 mm/s of shift, and a p electron −0.4."]}, "run_times": {"this_property": ["r²SCAN single point with electric field gradients (7 atoms, 3,584 k-points): 11 s on 16 vCPUs (Intel Xeon).", "r²SCAN single point with electric field gradients (7 atoms, 1,690 k-points): 12 s on 4 vCPUs (AMD EPYC).", "r²SCAN single point (7 atoms, 810 k-points): 9 s on 4 vCPUs (AMD EPYC).", "Together these used 4.3 vCPU-minutes."]}}